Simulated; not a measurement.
{"formula": "Na2ZnGeO4", "space_group": "Pc", "property": "lattice thermal conductivity", "of": {"temperature_K": 300}, "method": {"name": "the phonons' Boltzmann equation with three-phonon, four-phonon and isotope scattering, and wave-like tunnelling between branches, on forces from r²SCAN", "program": "The DFT code, phono3py 4.13 and FourPhonon 1.3, with our own scripts for the force constants", "known_error": "In our test of r²SCAN near 300 K on 44 crystals that are bonded in three dimensions, it lay typically 13% above single crystals' measured values and 50% above polycrystals', and one in ten was off by a factor of 2."}, "notes": ["The conductivity is a mean over directions, for the perfect lattice as it is at 0 K, whether or not that survives to this temperature.", "The force constants were fitted to the forces in 142 randomly displaced supercells, with Born charges found by perturbation theory with r²SCAN.", "The strongest bonds set the cubic forces' share, which says little of a loosely held atom.", "The carriers' medians are weighted by the heat that each mode carries, and that of the free path needn't be the product of the other two. These medians follow whichever modes still carry the heat, so more scattering can raise them.", "Branches are counted from the lowest at each wavevector.", "The phonons' mesh has 405 wavevectors, and a listed mode's share of the heat is that of all its equivalent wavevectors together. The modes nearest Γ also stand for the longer waves that the mesh misses, so their shares, and those of the lowest frequencies, depend on the mesh.", "Tunnelling between branches is in the conductivity, and is left out of the shares of the heat and of the medians.", "An element's sites are numbered in the order in which the structure lists them.", "Wavevectors q are in the reciprocal axes of the conventional cell.", "The remaining notes are on the crystal's structure and ground state.", "The gap in r²SCAN is typically 20 to 30% too narrow, by our tests."], "structure": {"cell": {"a": 5.314, "b": 5.573, "c": 8.9, "beta": 126.57}, "sites": [["Na", "2a", 0, 0.1793, 0], ["Na", "2a", 0.2526, 0.3197, 0.7552], ["Zn", "2a", 0.5157, 0.1864, 0.5054], ["Ge", "2a", 0.7675, 0.3157, 0.2527], ["O", "2a", 0.1222, 0.2939, 0.2784], ["O", "2a", 0.4788, 0.1544, 0.0501], ["O", "2a", 0.658, 0.3795, 0.7268], ["O", "2a", 0.8331, 0.206, 0.4584]], "relaxed_in": "r²SCAN", "starting_structure": "a measured one from the Crystallography Open Database"}, "values": {"conductivity_W_per_m_K": 6.5, "conductivity_by_axis_W_per_m_K": {"a": 6.8, "b": 5.1, "c": 7.4}, "principal_conductivities_W_per_m_K": [5.1, 6.8, 7.7], "isotopically_pure_conductivity_W_per_m_K": 6.5, "conductivity_in_100_nm_grains_W_per_m_K": 4.2, "conductivity_by_axis_within_one_100_nm_grain_W_per_m_K": {"a": 4.4, "b": 3.2, "c": 4.7}, "frequency_below_which_heat_is_carried_in_100_nm_grains_cm-1": {"50%": 66, "90%": 177}, "percent_of_heat_by_the_lowest_three_branches_in_100_nm_grains": 65, "lattice_thermal_diffusivity_mm2_per_s": 2.6, "isochoric_heat_capacity_MJ_per_m3_K": 2.46, "heat_carriers": {"median_free_path_nm": 58, "median_speed_km_per_s": 2.9, "median_lifetime_ps": 16, "percent_of_heat_capacity_that_carries_half_the_heat": 0.7}, "frequency_below_which_heat_is_carried_cm-1": {"50%": 53, "90%": 147}, "percent_of_heat_by_frequency_cm-1": {"0 to 40": 32, "40 to 60": 25, "60 to 80": 17, "80 to 100": 8, "100 to 120": 4, "120 to 140": 3, "140 to 160": 3, "160 to 180": 2, "180 to 200": 2, "over 200": 4}, "percent_of_heat_by_branch": {"1": 26, "2": 31, "3": 20, "4": 4, "5": 3, "6": 2, "7 to 48": 15}, "modes_that_carry_the_most_heat": [{"branch": 2, "at": "q = (0, 0, 1/5)", "equivalent_wavevectors": 2, "frequency_cm-1": 31, "speed_km_per_s": 3.3, "lifetime_ps": 78, "percent_of_heat": 2.7}, {"branch": 3, "at": "q = (1/9, 1/9, −1/5)", "equivalent_wavevectors": 4, "frequency_cm-1": 56, "speed_km_per_s": 5.3, "lifetime_ps": 18, "percent_of_heat": 2.5}, {"branch": 2, "at": "q = (0, 1/9, 1/5)", "equivalent_wavevectors": 4, "frequency_cm-1": 35, "speed_km_per_s": 3.0, "lifetime_ps": 51, "percent_of_heat": 2.4}, {"branch": 1, "at": "q = (1/9, 1/9, −1/5)", "equivalent_wavevectors": 4, "frequency_cm-1": 26, "speed_km_per_s": 3.5, "lifetime_ps": 40, "percent_of_heat": 2.4}, {"branch": 2, "at": "q = (0, 1/9, 0)", "equivalent_wavevectors": 2, "frequency_cm-1": 22, "speed_km_per_s": 3.2, "lifetime_ps": 90, "percent_of_heat": 2.3}, {"branch": 3, "at": "q = (1/9, 1/9, 0)", "equivalent_wavevectors": 4, "frequency_cm-1": 60, "speed_km_per_s": 5.5, "lifetime_ps": 15, "percent_of_heat": 2.2}, {"branch": 3, "at": "q = (0, 1/9, 0)", "equivalent_wavevectors": 2, "frequency_cm-1": 35, "speed_km_per_s": 5.0, "lifetime_ps": 35, "percent_of_heat": 2.1}, {"branch": 2, "at": "q = (1/9, 1/9, −1/5)", "equivalent_wavevectors": 4, "frequency_cm-1": 32, "speed_km_per_s": 3.3, "lifetime_ps": 40, "percent_of_heat": 2.1}], "heat_capacity_weighted_anharmonic_linewidth_percent_of_frequency": 2.2, "cubic_forces_at_classical_thermal_displacements_percent_of_harmonic": 19, "four_phonon_percent_of_heat_carrying_phonons_scattering": 9, "tunnelling_percent_of_conductivity": 5}, "ground_state": {"method": "r²SCAN", "program": "dft", "energy_above_hull_meV_per_atom": 0, "magnetic_order": "none"}, "notes_on_the_results": {"notes": ["The direction of the lowest principal value lies along b.", "The conductivity would be 9% higher without four-phonon scattering, and 1% lower in the relaxation-time approximation.", "Our own correction for the longest sound waves, which phono3py's mesh samples poorly, gives 16% of the conductivity.", "The grains' walls are taken to scatter every phonon. The conductivity in grains includes 0.36 W/(m K) of tunnelling, which was calculated again with the walls' scattering added to the modes' widths. The values by axis within one grain include tunnelling.", "Tunnelling isn't calculated again for the mean values without four-phonon scattering and with one isotope of each element, but is held at 0.36 W/(m K).", "By the fitted force constants, the lowest optical mode at Γ is 99 cm⁻¹, with 37% of its kinetic energy on Zn, 28% on O (12% on O4), 19% on Ge and 16% on Na; and the lowest mode of the waves that double the cell, at q = (1/2, 0, 0), is 63 cm⁻¹, with 39% of its kinetic energy on O (15% on O3), 37% on Na (20% on Na2 and 16% on Na1) and 22% on Zn. A mode can be low because its atoms are heavy, so these shares needn't show which atom is held most loosely.", "A separate calculation of its harmonic spectrum, by frozen waves, found no imaginary mode at its own wavevectors."]}, "run_times": {"this_property": ["Drawing of randomly displaced supercells: 4 s on 4 vCPUs (AMD EPYC).", "r²SCAN single point, 10 runs: from 9 s (64 atoms, 2×2×2 k-mesh) to 25 s (80 atoms, 2×2×2 k-mesh) on 16 vCPUs, summing to 2.2 min.", "r²SCAN single point, 136 runs: from 9 s to 79 s (both of those: 64 atoms, 4 k-points) on 4 vCPUs, summing to 57 min.", "r²SCAN DFPT permittivity and Born charges with their ground state (16 atoms, 48 k-points, further k-points of its own for the field's response): 74 s on 4 vCPUs (Intel Xeon Platinum 8488C).", "phono3py and FourPhonon, phonon Boltzmann transport with three-phonon scattering and randomly sampled four-phonon processes, after a fit of force constants to given forces (16 atoms, 405 three-phonon q-points): 6.4 min on 16 vCPUs (Intel Xeon).", "Together these used 6.2 vCPU-hours."]}}